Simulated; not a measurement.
{"film": "amorphous InGaZnO₄", "defect": "one added O", "series": "Added O atoms in amorphous InGaZnO₄, from site to site", "method": "Plane-wave PAW DFT in our DFT code, at the one k-point (¼, ¼, ¼) and at the film's own fixed lattice. r²SCAN found the structures, with the middle of a smooth cutoff at 330 eV in the searches and then at 540 eV. HSE06, DD-PBE0 and HISS are single points at those structures, at 510 eV. DD-PBE0 has 1/ε∞ = 0.276 of exact exchange, by the film's calculated ε∞, and HISS is a double range-separated hybrid. An even number of electrons was relaxed without spin, and then tested for a lower magnetic state in r²SCAN, but in the hybrids only at a peroxide's saddles with a narrow gap. \"HSE06, relaxed\" is no single point, but has each structure converged again in HSE06. At each charge DFT relaxed starting structures about the site. Where a first round of those gave a form of the wanted sort, with an even number of electrons, a learned potential proposed more. The lowest form of that sort was taken, which needn't be the lowest in the cell. Where hops were searched, it then settled, step by step, into any lower minimum that it reaches with its charge kept, either over less than 0.2 eV or, if that minimum is no hop away, by a way no higher than its lowest hop. The film wasn't annealed about it. At −2 the added O is an oxide ion like the rest, and is taken to be the one that is left over when all O are matched to the perfect film's sites by the least movement. At 0 two O are bonded, as a peroxide. The first starts lay within about 3.5 Å of the chosen O, and were followed wherever they relaxed to. The charge −1, which has one hole within 4.2 Å of the added O, was searched from their forms. A single hole counts as trapped if two atoms have at least 0.45 of its spin in r²SCAN, by Hirshfeld's moments. r²SCAN tends to spread a hole, and to distort the film too little about it. It may find none where a hybrid would, and the hybrids' single points may bind one too weakly. That, or a missed form, would make the correlation energy U too low. So a hole was also relaxed in HSE06 directly, with the metals pushed back from one O near the defect, and the spin set there. It began from r²SCAN's lowest minimum, or from the form with no hole, and r²SCAN's starts may include its result. In \"HSE06, relaxed\", levels and comparisons between sites take the lower of the two forms, unless that hole went over 4.2 Å away. Where it's over 0.1 eV the lower, those comparisons leave out the other methods' values that involve this charge, as a film's means always do. They leave out those values in every method where HSE06's hole didn't stay at the defect, and r²SCAN's lies over 0.2 eV above one that spread or went elsewhere. A formation energy has the Fermi level at the same method's conduction edge, counts O from ½O₂ at rest, and has Kumagai and Oba's correction for a charge's images. A level (q/q′) is the Fermi level at which those charges' lowest forms tie. Unless they say otherwise, levels are counted from the same method's conduction edge in the perfect cell, with its atoms at rest, so a positive one is in the band. The valence edge is that cell's highest filled level, and a level under it means that the holes would rather be in the band. Two charges' forms may lie at different places, and what is calculated from both then includes the energy of that move. The edges are from a 2×2×2 mesh through Γ. Electrons that spread over more than a quarter of the atoms are the band's, and give no value. Atoms' charges and spins, lengths and harmonic wavenumbers are r²SCAN's, the last with all but the defect's own atoms held. A free energy adds the ideal gases, those atoms' modes and an O₂'s spin states, less the chosen O's three modes for each O of the film that those atoms include or replace, and no other change in the film's vibrations or edges. To see whether the glass itself had relaxed, each of r²SCAN's forms was undone and relaxed, which can miss a gain. A form one hop away wasn't, and may include one. It's the end of a hop that was recorded, and others may end lower. In, Ga and Zn count as bonded to O, F or N within 2.65, 2.35 and 2.5 Å, and to Cl within 0.35 more. Two anions are bonded within 2.1 Å, or 2.3 with Cl. A metal's count of O leaves out an added O₂. Its bond to O is broken or made if it passes that length by 0.15 Å on both sides. Coordinates are in Å from the middle of the defect's anions, or from the O that has most of a lone hole, as are a form's distances to the chosen site and to other forms. The film's change leaves out any atom that is added or taken out, with its bonds.", "film's_making": "The film is modelled by 8 cubic, periodic and stoichiometric cells of 168 atoms, with no surface and no hydrogen of their own. A learned potential cooled each from a melt, at 10 K/ps from 1,900 to 700 K, at no pressure. r²SCAN relaxed the cells to zero pressure, though a cube keeps a shear stress of about 1 GPa, and aged them: it put a vacancy (neutral, and +2) or a proton at each O, or a hydride beside each metal atom, relaxed, undid that and relaxed again, and kept any form that was over 0.04 eV lower with no O–O or metal–metal bond. A wider search can still find lower ones. A sputtered or ALD film isn't made so, and its structure may differ.", "known_errors": "At 30 sites of ten such defects in three compositions, r²SCAN's search was repeated with up to twice the starts and other random shakes. Of their 55 forms, 51 kept their energy within 0.05 eV. The other four differed by 0.3 to 0.5 eV (20 to 35% of r²SCAN's mean gap), two each way, so a search can miss a lower form. In cells four times as large, relaxed again in r²SCAN at the lower cutoff and with no new search, 55 formation energies moved by 0.13 eV, and 39 levels by 0.12 (root mean squares; both about 9% of that gap). Those of charged added O, of two holes and of two trapped electrons moved by up to 0.5. At the same structures, 16 r²SCAN levels differed in VASP by 0.04 eV, and 47 formation energies by 0.08 (root mean squares; 3 and 6% of that gap). From each method's conduction edge, 27 two-electron levels of added O, and of N, F or Cl in an O's place, lay on average 0.60 eV higher in r²SCAN than in the RPA with G₀W₀'s edge, and 0.42 higher in HSE06 (20 and 14% of G₀W₀'s gap). DD-PBE0's and HISS's differed from the RPA's by 2 and 4% of it (root mean squares).", "lab_check": "No energy or level of this defect in an amorphous film was compared with a measurement, so those and their trends with composition are unchecked. We found no sound measured energy of a peroxide of In, Ga or Zn. In crystals, the enthalpies of making Li₂O₂, SrO₂ and BaO₂ from their metals' oxides and O₂ were compared with measured ones, at 298 K and with r²SCAN's harmonic modes. HSE06's were too high by 0.29 eV for each added O (a root mean square; 49% of their size), which misses our bar of 0.2 eV, DD-PBE0's by 49%, HISS's by 41% and r²SCAN's by 27%. HSE06's changes between metals were off by 17% of the measured changes, within our bar of 50%. HSE06's gap of amorphous InGaZnO₄ is 21% under measured ones, and DD-PBE0's and HISS's are 8 to 9% over.", "cell": {"atoms": "In24 Ga24 Zn24 O96", "side_Å": 12.84, "film's_density_g/cm³": 5.84}, "site": "cell 5, site 152, an O that was chosen at random, apart from its cell's others", "cell's_gap_eV": {"r²SCAN": 1.36, "HSE06": 2.48, "DD-PBE0": 3.43, "HISS": 3.39, "HSE06, relaxed": 2.52}, "calculated_static_permittivity_in_the_correction": 13.1, "charges": [{"charge": "0", "starting_structures": "48", "it_is": "a peroxide ion", "bonds": ["O–O at 1.478 Å"], "its_anions": [{"atom": "O", "its_metals_(and_how_many_O_each_has)": "Ga at 1.98 Å (5 O), Zn at 2.23 Å (6 O), In at 2.25 Å (6 O)", "Bader_charge_e": -0.74}, {"atom": "O", "its_metals_(and_how_many_O_each_has)": "Ga at 1.97 Å (6 O), Zn at 2.43 Å (6 O)", "Bader_charge_e": -0.7}], "from_the_chosen_site_Å": 0.46, "film's_change": {"furthest_move": "O by 0.29 Å"}, "atoms_within_3.5_Å_xyz": "O 0.17 -0.71 0.09; O -0.17 0.71 -0.09; Zn 1.24 0.21 1.82; Ga -1.60 -1.50 0.53; Ga -1.37 1.01 -1.62; In 1.19 -1.23 -1.84; O -2.48 -0.56 -0.90; O -0.35 -0.15 -2.73; Ga -1.77 1.52 1.63; O -2.05 -0.32 1.95; O -0.06 1.86 2.22; O 2.13 0.97 -1.87; O -2.31 2.06 -0.13; O -0.38 -2.99 1.37; O -0.52 2.64 -2.08; O 1.73 -2.87 -0.66; O 0.45 -0.90 3.29; O 2.66 -1.38 1.74; O 2.70 1.61 1.54", "its_own_atoms'_wavenumbers_cm⁻¹": [904, 452, 437, 362, 258, 246], "formation_energy_eV": {"r²SCAN": 1.05, "HSE06": 1.23, "DD-PBE0": 1.21, "HISS": 1.12, "HSE06, relaxed": 1.22}, "to_add_for_a_free_energy_eV": {"against": "0.2 bar of O₂"}}, {"charge": "−1", "starting_structures": "13, of which 4 spread the hole over many atoms", "its_anions": [{"atom": "O", "its_metals_(and_how_many_O_each_has)": "Ga at 1.90 Å (4 O), Zn at 1.94 Å (4 O), Zn at 2.08 Å (5 O)", "Bader_charge_e": -0.94, "spin": 0.59}], "atoms_with_at_least_0.1_of_the_hole's_spin": [{"atom": "O", "its_metals_(and_how_many_O_each_has)": "Ga at 1.90 Å (4 O), Zn at 1.94 Å (4 O), Zn at 2.08 Å (5 O)", "Bader_charge_e": -0.94, "spin": 0.59, "is_the_defect's_own_atom": true}, {"atom": "O", "its_metals_(and_how_many_O_each_has)": "Ga at 1.85 Å (4 O), Zn at 2.00 Å (5 O), In at 2.13 Å (6 O)", "Bader_charge_e": -1.2, "spin": 0.16, "from_the_first_Å": 2.68, "is_the_defect's_own_atom": false}], "from_the_chosen_site_Å": 6.57, "film's_change": {"furthest_move": "O by 0.96 Å", "move_over_0.5_Å": "1 O, 1 Ga and 1 In", "bonds_broken": "1 In–O, 1 Ga–O and 1 Zn–O", "bonds_made": "2 In–O and 1 Ga–O"}, "atoms_within_3.5_Å_xyz": "O 0.00 0.00 0.00; Ga 1.84 0.31 -0.35; Zn -1.18 -0.11 -1.53; Zn -1.33 -0.27 1.58; O -1.38 1.73 1.37; O 0.51 -2.50 0.84; O 2.05 -1.05 -1.62; O -2.50 -1.29 0.36; O 2.58 -0.44 1.16; O 0.23 -0.38 2.87; O 1.93 2.10 -0.80; O -0.07 0.82 -2.90; Ga 1.52 -1.62 2.11; O -0.87 -1.81 -2.39; In 0.64 -2.94 -1.23; O -2.86 0.97 -1.32", "formation_energy_eV": {"r²SCAN": -0.33, "HSE06, relaxed": -0.13}, "of_which_the_images'_correction_in_r²SCAN_eV": 0.11, "the_hole_as_it_relaxed_in_HSE06_directly,_with_that_method's_lengths_and_spins": {"its_anions": [{"atom": "O", "its_metals_(and_how_many_O_each_has)": "Ga at 1.94 Å (4 O), Zn at 1.98 Å (4 O), Zn at 2.16 Å (5 O)", "spin": 0.79}], "atoms_with_at_least_0.1_of_the_hole's_spin": [{"atom": "O", "its_metals_(and_how_many_O_each_has)": "Ga at 1.94 Å (4 O), Zn at 1.98 Å (4 O), Zn at 2.16 Å (5 O)", "spin": 0.79, "is_the_defect's_own_atom": true}], "from_the_chosen_site_Å": 6.49, "from_the_other_charges'_forms_Å": {"0": 6.9, "−2": 0.4}, "film's_change": {"furthest_move": "O by 0.95 Å", "move_over_0.5_Å": "1 O, 1 Ga, 1 In and 1 Zn", "bonds_broken": "1 In–O, 1 Ga–O and 1 Zn–O", "bonds_made": "2 In–O"}, "formation_energy_eV": {"HSE06, relaxed": -0.13}}}, {"charge": "−2", "starting_structures": "48", "it_is": "an oxide ion", "its_anions": [{"atom": "O", "its_metals_(and_how_many_O_each_has)": "Ga at 1.81 Å (4 O), Zn at 1.90 Å (4 O), Zn at 1.96 Å (4 O)", "Bader_charge_e": -1.32}], "from_the_chosen_site_Å": 6.1, "film's_change": {"furthest_move": "O by 1.02 Å", "move_over_0.5_Å": "6 O, 1 Ga and 1 In", "bonds_broken": "3 In–O, 1 Ga–O and 4 Zn–O", "bonds_made": "4 In–O and 1 Ga–O"}, "atoms_within_3.5_Å_xyz": "O 0.00 0.00 0.00; Ga 1.79 -0.10 -0.29; Zn -1.08 -0.51 -1.49; Zn -1.06 -0.69 1.50; O -1.78 1.13 1.80; O 2.20 1.64 -0.81; O -0.01 0.37 -2.94; O 2.08 -1.51 -1.51; O 2.58 -0.91 1.19; O -2.38 -1.78 0.50; O 0.37 -0.80 2.95; O -2.79 0.52 -1.18; O -0.79 2.92 -1.05; In -2.39 2.12 0.14; O 0.58 -3.02 1.00; O -0.79 -2.26 -2.26; In 0.98 3.16 0.06; Ga 1.59 -2.11 2.21; Ga -0.18 2.14 -2.71", "its_own_atoms'_wavenumbers_cm⁻¹": [677, 516, 259], "highest_filled_Kohn–Sham_level,_where_it's_over_the_valence_edge_and_lies_at_the_defect,_from_the_conduction_edge_eV": {"r²SCAN": -1.0, "HSE06": -2.12, "DD-PBE0": -3.07, "HISS": -3.06, "HSE06, relaxed": -2.17}, "formation_energy_eV": {"r²SCAN": -1.38, "HSE06": -1.55, "DD-PBE0": -2.38, "HISS": -2.52, "HSE06, relaxed": -1.61}, "of_which_the_images'_correction_in_r²SCAN_eV": 0.44, "to_add_for_a_free_energy_eV": {"against": "0.2 bar of O₂"}}], "between_the_charges'_forms_in_r²SCAN_Å": {"0 and −1": 6.9, "0 and −2": 6.5, "−1 and −2": 0.5}, "levels_from_the_conduction_edge_eV": {"(0/−2)": {"r²SCAN": -1.22, "HSE06": -1.39, "DD-PBE0": -1.8, "HISS": -1.82, "HSE06, relaxed": -1.42}, "(0/−1)": {"r²SCAN": -1.38, "HSE06": -1.28, "DD-PBE0": -1.68, "HISS": -1.67, "HSE06, relaxed": -1.35}, "(−1/−2)": {"r²SCAN": -1.05, "HSE06": -1.49, "DD-PBE0": -1.91, "HISS": -1.97, "HSE06, relaxed": -1.48}}, "those_levels_over_the_valence_edge_eV": {"(0/−2)": {"r²SCAN": 0.14, "HSE06": 1.1, "DD-PBE0": 1.64, "HISS": 1.57, "HSE06, relaxed": 1.1}, "(0/−1)": {"r²SCAN": -0.02, "HSE06": 1.2, "DD-PBE0": 1.75, "HISS": 1.73, "HSE06, relaxed": 1.17}, "(−1/−2)": {"r²SCAN": 0.31, "HSE06": 0.99, "DD-PBE0": 1.52, "HISS": 1.42, "HSE06, relaxed": 1.04}}, "correlation_energy_U,_the_second_electron's_level_less_the_first's_eV": {"HSE06": -0.21, "DD-PBE0": -0.23, "HISS": -0.31, "HSE06, relaxed": -0.13}, "stablest_of_these_charges_at_the_conduction_edge,_before_any_hop": {"r²SCAN": "−2", "HSE06": "−2", "DD-PBE0": "−2", "HISS": "−2", "HSE06, relaxed": "−2"}, "those_methods_agree_on_it": true, "notes": ["At charge −2, this is the form into which it settled while its hops were searched, 0.09 eV under the first search's lowest in r²SCAN.", "In r²SCAN the level (0/−1) is under the valence edge, so that charge's holes would rather be in the band."], "note_on_the_runs": "A run of rough relaxations has up to four, with the time of all and the steps of the longest.", "run_times": ["rough r²SCAN relaxations of a search, in our DFT code, 47 runs (168 to 169 atoms): 52 to 1,326 s each on 4 vCPUs (AMD EPYC, AMD EPYC 9755, Intel Xeon).", "relaxations with a learned potential, and not DFT, 2 runs (169 atoms): 7 to 8 s each on one shared H100.", "r²SCAN relaxation and single point, in our DFT code, 7 runs (168 to 169 atoms): 327 to 847 s each on 8 vCPUs (Intel Xeon).", "single points in HSE06, DD-PBE0, HISS, with the search for lower states, in our DFT code, 5 runs (169 atoms): 47 to 104 s each on one H100.", "HSE06 relaxation and single point, in our DFT code, 7 runs (169 atoms): 22 to 65 s each on one H100.", "r²SCAN force constants by finite differences, in our DFT code, 4 runs (168 to 169 atoms): 210 to 1,033 s each on 8 vCPUs (AMD EPYC, Intel Xeon).", "the molecule O₂ in each method, in our DFT code (2 atoms): 231 s on 8 vCPUs (AMD EPYC).", "r²SCAN relaxation and single point, in our DFT code (168 atoms): 12 s on one H200.", "single points in HSE06, DD-PBE0, HISS, with the search for lower states, in our DFT code (168 atoms): 46 s on one H200.", "HSE06 relaxation and single point, in our DFT code (168 atoms): 19 s on one H200.", "single points in r²SCAN, HSE06, DD-PBE0, HISS, with the search for lower states, in our DFT code (168 atoms): 130 s on one H100.", "single points in HSE06, with the search for lower states, in our DFT code (168 atoms): 35 s on one H200."]}